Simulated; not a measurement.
{"formula": "Cr2MnAl", "space_group": "Immm", "property": "magnetic ground state among collinear orders", "method": {"name": "r²SCAN", "program": "dft", "known_error": "On metals of V to Ni other than oxides and halides in our tests, it told rightly whether a magnet has a net moment or is an antiferromagnet in 82 of 96, made strong magnets' net moments 14% too large on average, and gave moments to 13 of 22 that have no magnetic order. Its competing phases and elements may have used any of our builds. Put on one zero, their energies agreed within 0.13 meV per atom in nine of ten, but about one magnetic run in fifty ended in another state."}, "notes": ["The moments are spins alone, and a site's is that within a sphere whose radius is about 0.4 of its atom's shortest bond.", "r²SCAN puts the magnetic metals Cr, Fe and Co too low in energy beside many of their compounds, so one that has been made can seem unstable, most of all where that element is among its competing phases.", "Plain r²SCAN's moments in the antiferromagnetic metals that we tested were about right where the measured ones are large, but 1 to 2 μB too high where those are about 2 μB or less. Plain r²SCAN also gives moments, small or large, to many metals that have no magnetic order.", "r²SCAN's large moments on Cr made several metals' volumes over 5% too large in our tests."], "caution": "Some of these results are doubtful; see the notes after them.", "structure": {"cell": {"a": 3.041, "b": 4.25, "c": 8.615}, "sites": [["Cr", "4i", 0, 0, 0.2419], ["Mn", "2b", 0, 0.5, 0.5], ["Al", "2d", 0.5, 0, 0.5]], "relaxed_in": "r²SCAN", "starting_structure": "a calculated one from the Alexandria database"}, "values": {"magnetic_order": "antiferromagnetic", "kind_of_order_is_decided_in_this_method": true, "net_moment_μB_per_formula_unit": 0.0, "site_moments_μB": {"Cr": [2.84, -2.84], "Mn": [3.4, -3.4], "Al": [0.06, -0.06]}, "list_of_orders": [{"order": "the ground state's order (spins opposed in all of the Cr–Mn pairs at 2.58 Å and all of the Cr–Cr pairs at 2.62 Å)", "energy_meV_per_magnetic_atom": -384}, {"order": "spins opposed in none of the Cr–Mn pairs at 2.58 Å and all of the Cr–Cr pairs at 2.62 Å", "energy_meV_per_magnetic_atom": -73}, {"order": "spins opposed in half of the Cr–Mn pairs at 2.58 Å and half of the Cr–Cr pairs at 2.62 Å", "energy_meV_per_magnetic_atom": -23}, {"order": "Cr opposed to Mn (spins opposed in all of the Cr–Mn pairs at 2.58 Å and none of the Cr–Cr pairs at 2.62 Å) (1.1 μB on Cr)", "energy_meV_per_magnetic_atom": 0}, {"order": "Cr opposed to Mn (spins opposed in all of the Cr–Mn pairs at 2.58 Å and none of the Cr–Cr pairs at 2.62 Å)", "energy_meV_per_magnetic_atom": 5.4}]}, "ground_state": {"method": "r²SCAN", "program": "dft", "energy_above_hull_meV_per_atom": 45}, "notes_on_the_results": {"notes": ["By their coarse meshes of k-points, the list's energies can be several meV off.", "Spins are opposed in all of the Cr–Mn pairs at 2.58 Å and in all of the Cr–Cr pairs at 2.62 Å. The spins form alternating (100) layers, 1.5 Å apart.", "This is the lowest state found from 23 collinear starts. The list's distances and energies, per Cr or Mn atom, are from rougher runs with fewer k-points, on one structure close to the final one. With the two compared states relaxed and with the full k-points, this state lies 247 meV per Cr or Mn atom below the state whose large Mn spins are parallel. The list leaves out further states, from +151 up.", "In the relaxed state with parallel spins, an ion's moment is under half of its size here, so that difference isn't a coupling of the spins."]}}